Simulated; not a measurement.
{"material": "amorphous Si₀.₈Ti₀.₂O₁.₇₁N₀.₁₉ on 4H-SiC", "family": "amorphous insulators on GaN and silicon carbide", "design": {"channel": "4H-SiC", "host": "Si", "guest": "Ti", "share": 0.2, "nitrogen": 0.1}, "what": "one periodic stack of amorphous Si₀.₈Ti₀.₂O₁.₇₁N₀.₁₉ and 4H-SiC(0001), with two interfaces", "formula": "Ti7C120H24N8O70Si148", "method": "Quenched from the melt with the learned potential PET-MAD, and partly relaxed in r²SCAN with the channel's inner planes held. The barriers use this stack's line-up, HSE06 edges for the channel, and dielectric-dependent PBE0 edges for the vibrating glass. The channel is two mirrored halves, whose backs are capped with hydrogen and face each other across a gap.", "check_against_measurements": {"summary": "Barriers for holes were compared with 18 photoemission values from three groups, mostly of simple oxides on GaN. A change of insulator within one group's values was 0.63 eV off, against 1.03 eV for predicting no change, but among the metal oxides alone it was hardly better than predicting no change. Barriers for electrons failed the same check (1.6 eV off, no better than no change), and oxynitrides, the interface's own dipole and the other properties are unchecked.", "properties": {"barrier for holes": {"bar": "missed, with an error in a change of 0.63 eV, where 0.5 was allowed and predicting no change gives 1.03", "least_change_taken_as_resolved": "0.65 eV"}}, "failed": {"barrier for electrons": "an error in a change of 1.63 eV, against a bar of 0.50 and 1.60 for predicting no change"}}, "known_limit": "Against 12 measured cases on GaN and SiC, ten of this method's conduction edges were within about 0.8 eV, as often high as low. MgO's was about 3 eV too low, and that of an oxide of Al and Ti 1.5 eV too high. So a change in the barrier for electrons between insulators was no better than predicting none.", "caveats": ["By our own rule, a cell is partly crystallised if its cations' strongest Bragg peak is over half a perfect crystal's. Glassy ones have 0.15 to 0.4 of it, and some lie between.", "The hybrid's gaps of these glasses can miss those of real films by about 2 eV either way. Silica's is 9.9 eV against a measured 8.9 (Afanas'ev and Stesmans, 2000), and MgO's barriers on GaN are 2.3 eV for holes and 0.1 for electrons, against a measured 1.2 and 2.8 (Supardan and colleagues, 2019)."], "against_photoemission": "This very pair wasn't compared. In the check's SiO₂ on 4H-SiC, the insulator's conduction edge over the channel's valence edge is 0.13 eV above one group's measured value, and the barrier for holes is 0.88 eV above one group's measured value. Nitrogen moves the valence edge, and this design may miss by another amount.", "quench_ps": 13.8, "partly_crystallised": false, "strongest_bragg_peak_of_the_cations": 0.233, "barriers_ev": {"electrons": 0.596, "holes": 3.135}, "r2scan_gap_at_one_k_point_ev": 1.287, "largest_force_left_ev_angstrom": 0.032, "structure_from_learned_potential": {"lattice_angstrom": [[9.228, 5.328, 0.0], [-9.228, 5.328, 0.0], [0.0, 0.0, 44.711]], "sites_fractional": [["Si", 0.0049, 0.5051, 0.6111], ["Si", 0.1692, 0.8416, 0.6146], ["Si", 0.0048, 0.0052, 0.6143], ["Si", 0.1693, 0.3393, 0.6125], ["Si", 0.339, 0.6791, 0.6135], ["Si", 0.3413, 0.17, 0.6126], ["Si", 0.5032, 0.5026, 0.6115], ["Si", 0.6725, 0.8371, 0.6127], ["Si", 0.5039, 0.0029, 0.6135], ["Si", 0.6691, 0.334, 0.6107], ["Si", 0.8361, 0.6683, 0.6119], ["Si", 0.8407, 0.1776, 0.6138], ["C", 0.1703, 0.6745, 0.5992], ["C", 0.3362, 0.0022, 0.5984], ["C", 0.1721, 0.1714, 0.6], ["C", 0.337, 0.5069, 0.5999], ["C", 0.508, 0.839, 0.5989], ["C", 0.5031, 0.3376, 0.5976], ["C", 0.6701, 0.6708, 0.5982], ["C", 0.8375, 0.0061, 0.6008], ["C", 0.6713, 0.1681, 0.5983], ["C", 0.8363, 0.503, 0.5984], ["C", 0.0012, 0.837, 0.5993], ["C", 0.004, 0.3378, 0.5972], ["Si", 0.1676, 0.6686, 0.5569], ["Si", 0.3335, 1.0, 0.5568], ["Si", 0.1675, 0.1671, 0.5571], ["Si", 0.3336, 0.5013, 0.5569], ["Si", 0.5016, 0.8345, 0.5567], ["Si", 0.5, 0.3336, 0.556], ["Si", 0.6671, 0.6676, 0.5562], ["Si", 0.8337, 0.0011, 0.5572], ["Si", 0.6674, 0.1663, 0.5566], ["Si", 0.8338, 0.5005, 0.5562], ["Si", 0.0006, 0.8342, 0.5569], ["Si", 0.0002, 0.3337, 0.556], ["C", 0.1667, 0.5, 0.5427], ["C", 0.3333, 0.8333, 0.5427], ["C", 0.1667, 1.0, 0.5427], ["C", 0.3333, 0.3333, 0.5427], ["C", 0.5, 0.6667, 0.5427], ["C", 0.5, 0.1667, 0.5427], ["C", 0.6667, 0.5, 0.5427], ["C", 0.8333, 0.8333, 0.5427], ["C", 0.6667, 1.0, 0.5427], ["C", 0.8333, 0.3333, 0.5427], ["C", 0.0, 0.6667, 0.5427], ["C", 0.0, 0.1667, 0.5427], ["Si", 0.1667, 0.5, 0.5003], ["Si", 0.3333, 0.8333, 0.5003], ["Si", 0.1667, 1.0, 0.5003], ["Si", 0.3333, 0.3333, 0.5003], ["Si", 0.5, 0.6667, 0.5003], ["Si", 0.5, 0.1667, 0.5003], ["Si", 0.6667, 0.5, 0.5003], ["Si", 0.8333, 0.8333, 0.5003], ["Si", 0.6667, 1.0, 0.5003], ["Si", 0.8333, 0.3333, 0.5003], ["Si", 0.0, 0.6667, 0.5003], ["Si", 0.0, 0.1667, 0.5003], ["C", 0.1667, 0.6667, 0.4862], ["C", 0.3333, 0.0, 0.4862], ["C", 0.1667, 0.1667, 0.4862], ["C", 0.3333, 0.5, 0.4862], ["C", 0.5, 0.8333, 0.4862], ["C", 0.5, 0.3333, 0.4862], ["C", 0.6667, 0.6667, 0.4862], ["C", 0.8333, 0.0, 0.4862], ["C", 0.6667, 0.1667, 0.4862], ["C", 0.8333, 0.5, 0.4862], ["C", 0.0, 0.8333, 0.4862], ["C", 0.0, 0.3333, 0.4862], ["Si", 0.1667, 0.6667, 0.444], ["Si", 0.3333, 0.0, 0.444], ["Si", 0.1667, 0.1667, 0.444], ["Si", 0.3333, 0.5, 0.444], ["Si", 0.5, 0.8333, 0.444], ["Si", 0.5, 0.3333, 0.444], ["Si", 0.6667, 0.6667, 0.444], ["Si", 0.8333, 0.0, 0.444], ["Si", 0.6667, 0.1667, 0.444], ["Si", 0.8333, 0.5, 0.444], ["Si", 0.0, 0.8333, 0.444], ["Si", 0.0, 0.3333, 0.444], ["C", 1.0, 0.5, 0.43], ["C", 0.1667, 0.8333, 0.43], ["C", 0.0, 0.0, 0.43], ["C", 0.1667, 0.3333, 0.43], ["C", 0.3333, 0.6667, 0.43], ["C", 0.3333, 0.1667, 0.43], ["C", 0.5, 0.5, 0.43], ["C", 0.6667, 0.8333, 0.43], ["C", 0.5, 1.0, 0.43], ["C", 0.6667, 0.3333, 0.43], ["C", 0.8333, 0.6667, 0.43], ["C", 0.8333, 0.1667, 0.43], ["Si", 1.0, 0.5, 0.3877], ["Si", 0.1667, 0.8333, 0.3877], ["Si", 0.0, 0.0, 0.3877], ["Si", 0.1667, 0.3333, 0.3877], ["Si", 0.3333, 0.6667, 0.3877], ["Si", 0.3333, 0.1667, 0.3877], ["Si", 0.5, 0.5, 0.3877], ["Si", 0.6667, 0.8333, 0.3877], ["Si", 0.5, 1.0, 0.3877], ["Si", 0.6667, 0.3333, 0.3877], ["Si", 0.8333, 0.6667, 0.3877], ["Si", 0.8333, 0.1667, 0.3877], ["C", 0.1667, 0.6667, 0.3736], ["C", 0.3333, 0.0, 0.3736], ["C", 0.1667, 0.1667, 0.3736], ["C", 0.3333, 0.5, 0.3736], ["C", 0.5, 0.8333, 0.3736], ["C", 0.5, 0.3333, 0.3736], ["C", 0.6667, 0.6667, 0.3736], ["C", 0.8333, 0.0, 0.3736], ["C", 0.6667, 0.1667, 0.3736], ["C", 0.8333, 0.5, 0.3736], ["C", 0.0, 0.8333, 0.3736], ["C", 0.0, 0.3333, 0.3736], ["H", 0.1667, 0.6667, 0.3496], ["H", 0.3333, 0.0, 0.3496], ["H", 0.1667, 0.1667, 0.3496], ["H", 0.3333, 0.5, 0.3496], ["H", 0.5, 0.8333, 0.3496], ["H", 0.5, 0.3333, 0.3496], ["H", 0.6667, 0.6667, 0.3496], ["H", 0.8333, 0.0, 0.3496], ["H", 0.6667, 0.1667, 0.3496], ["H", 0.8333, 0.5, 0.3496], ["H", 0.0, 0.8333, 0.3496], ["H", 0.0, 0.3333, 0.3496], ["Si", 0.0025, 0.5053, 0.9989], ["Si", 0.1611, 0.8364, 0.9991], ["Si", 0.9982, 0.0053, 0.0017], ["Si", 0.1552, 0.3342, 0.9971], ["Si", 0.3316, 0.6665, 0.0001], ["Si", 0.3368, 0.171, 0.0001], ["Si", 0.4992, 0.5026, 0.9992], ["Si", 0.6625, 0.8352, 0.0021], ["Si", 0.4908, 0.9902, 0.9976], ["Si", 0.6693, 0.3371, 0.0006], ["Si", 0.8321, 0.6766, 0.0007], ["Si", 0.819, 0.1632, 0.0001], ["C", 0.1658, 0.6707, 0.0135], ["C", 0.3303, 0.0002, 0.013], ["C", 0.1672, 0.1727, 0.0122], ["C", 0.3273, 0.4963, 0.0126], ["C", 0.4965, 0.8323, 0.0147], ["C", 0.5021, 0.338, 0.0139], ["C", 0.6628, 0.668, 0.0149], ["C", 0.83, 0.0033, 0.0151], ["C", 0.6558, 0.1633, 0.0142], ["C", 0.8359, 0.508, 0.0129], ["C", 0.9991, 0.8386, 0.0151], ["C", 0.9916, 0.3328, 0.0132], ["Si", 0.1664, 0.6675, 0.0559], ["Si", 0.3332, 0.9998, 0.0557], ["Si", 0.167, 0.1684, 0.0557], ["Si", 0.3319, 0.4987, 0.0555], ["Si", 0.4994, 0.8335, 0.0565], ["Si", 0.5006, 0.3342, 0.0562], ["Si", 0.6657, 0.6665, 0.0567], ["Si", 0.8327, 0.0008, 0.0568], ["Si", 0.6641, 0.1654, 0.0561], ["Si", 0.8343, 0.5017, 0.0559], ["Si", 0.0001, 0.8341, 0.0567], ["Si", 0.9986, 0.3333, 0.0558], ["C", 0.1667, 0.5, 0.0703], ["C", 0.3333, 0.8333, 0.0703], ["C", 0.1667, 1.0, 0.0703], ["C", 0.3333, 0.3333, 0.0703], ["C", 0.5, 0.6667, 0.0703], ["C", 0.5, 0.1667, 0.0703], ["C", 0.6667, 0.5, 0.0703], ["C", 0.8333, 0.8333, 0.0703], ["C", 0.6667, 1.0, 0.0703], ["C", 0.8333, 0.3333, 0.0703], ["C", 0.0, 0.6667, 0.0703], ["C", 0.0, 0.1667, 0.0703], ["Si", 0.1667, 0.5, 0.1126], ["Si", 0.3333, 0.8333, 0.1126], ["Si", 0.1667, 1.0, 0.1126], ["Si", 0.3333, 0.3333, 0.1126], ["Si", 0.5, 0.6667, 0.1126], ["Si", 0.5, 0.1667, 0.1126], ["Si", 0.6667, 0.5, 0.1126], ["Si", 0.8333, 0.8333, 0.1126], ["Si", 0.6667, 1.0, 0.1126], ["Si", 0.8333, 0.3333, 0.1126], ["Si", 0.0, 0.6667, 0.1126], ["Si", 0.0, 0.1667, 0.1126], ["C", 0.1667, 0.6667, 0.1267], ["C", 0.3333, 0.0, 0.1267], ["C", 0.1667, 0.1667, 0.1267], ["C", 0.3333, 0.5, 0.1267], ["C", 0.5, 0.8333, 0.1267], ["C", 0.5, 0.3333, 0.1267], ["C", 0.6667, 0.6667, 0.1267], ["C", 0.8333, 0.0, 0.1267], ["C", 0.6667, 0.1667, 0.1267], ["C", 0.8333, 0.5, 0.1267], ["C", 0.0, 0.8333, 0.1267], ["C", 0.0, 0.3333, 0.1267], ["Si", 0.1667, 0.6667, 0.169], ["Si", 0.3333, 0.0, 0.169], ["Si", 0.1667, 0.1667, 0.169], ["Si", 0.3333, 0.5, 0.169], ["Si", 0.5, 0.8333, 0.169], ["Si", 0.5, 0.3333, 0.169], ["Si", 0.6667, 0.6667, 0.169], ["Si", 0.8333, 0.0, 0.169], ["Si", 0.6667, 0.1667, 0.169], ["Si", 0.8333, 0.5, 0.169], ["Si", 0.0, 0.8333, 0.169], ["Si", 0.0, 0.3333, 0.169], ["C", 1.0, 0.5, 0.1829], ["C", 0.1667, 0.8333, 0.1829], ["C", 0.0, 0.0, 0.1829], ["C", 0.1667, 0.3333, 0.1829], ["C", 0.3333, 0.6667, 0.1829], ["C", 0.3333, 0.1667, 0.1829], ["C", 0.5, 0.5, 0.1829], ["C", 0.6667, 0.8333, 0.1829], ["C", 0.5, 1.0, 0.1829], ["C", 0.6667, 0.3333, 0.1829], ["C", 0.8333, 0.6667, 0.1829], ["C", 0.8333, 0.1667, 0.1829], ["Si", 1.0, 0.5, 0.2253], ["Si", 0.1667, 0.8333, 0.2253], ["Si", 0.0, 0.0, 0.2253], ["Si", 0.1667, 0.3333, 0.2253], ["Si", 0.3333, 0.6667, 0.2253], ["Si", 0.3333, 0.1667, 0.2253], ["Si", 0.5, 0.5, 0.2253], ["Si", 0.6667, 0.8333, 0.2253], ["Si", 0.5, 1.0, 0.2253], ["Si", 0.6667, 0.3333, 0.2253], ["Si", 0.8333, 0.6667, 0.2253], ["Si", 0.8333, 0.1667, 0.2253], ["C", 0.1667, 0.6667, 0.2394], ["C", 0.3333, 0.0, 0.2394], ["C", 0.1667, 0.1667, 0.2394], ["C", 0.3333, 0.5, 0.2394], ["C", 0.5, 0.8333, 0.2394], ["C", 0.5, 0.3333, 0.2394], ["C", 0.6667, 0.6667, 0.2394], ["C", 0.8333, 0.0, 0.2394], ["C", 0.6667, 0.1667, 0.2394], ["C", 0.8333, 0.5, 0.2394], ["C", 0.0, 0.8333, 0.2394], ["C", 0.0, 0.3333, 0.2394], ["H", 0.1667, 0.6667, 0.2633], ["H", 0.3333, 0.0, 0.2633], ["H", 0.1667, 0.1667, 0.2633], ["H", 0.3333, 0.5, 0.2633], ["H", 0.5, 0.8333, 0.2633], ["H", 0.5, 0.3333, 0.2633], ["H", 0.6667, 0.6667, 0.2633], ["H", 0.8333, 0.0, 0.2633], ["H", 0.6667, 0.1667, 0.2633], ["H", 0.8333, 0.5, 0.2633], ["H", 0.0, 0.8333, 0.2633], ["H", 0.0, 0.3333, 0.2633], ["O", 0.6936, 0.587, 0.9151], ["O", 0.6342, 0.6979, 0.76], ["O", 0.6485, 0.9952, 0.744], ["Ti", 0.411, 0.1786, 0.9264], ["O", 0.5911, 0.4704, 0.8558], ["O", 0.2889, 0.9402, 0.8587], ["O", 0.6956, 0.3439, 0.9644], ["Si", 0.3848, 0.8351, 0.6768], ["N", 0.9161, 0.2228, 0.753], ["O", 0.3323, 0.2024, 0.851], ["O", 0.5878, 0.1851, 0.9207], ["O", 0.6117, 0.8723, 0.8007], ["Si", 0.7197, 0.6177, 0.8422], ["O", 0.4816, 0.6539, 0.9175], ["O", 0.1426, 0.8397, 0.963], ["O", 0.6851, 0.8109, 0.6521], ["O", 0.009, 0.0088, 0.6506], ["N", 0.464, 0.1282, 0.7469], ["O", 0.5236, 0.5154, 0.6484], ["Ti", 0.2263, 0.862, 0.7853], ["O", 0.9767, 0.0006, 0.9652], ["Si", 0.6721, 0.0255, 0.8188], ["Si", 0.0435, 0.4018, 0.9388], ["O", 0.5243, 0.8414, 0.6941], ["O", 0.0, 0.6009, 0.7228], ["Ti", 0.9654, 0.5946, 0.8011], ["Si", 0.8223, 0.0472, 0.7392], ["O", 0.0595, 0.0102, 0.8469], ["O", 0.9839, 0.7252, 0.771], ["Si", 0.4285, 0.914, 0.8643], ["Si", 0.5634, 0.7063, 0.7922], ["O", 0.9179, 0.4189, 0.7899], ["Ti", 0.271, 0.5985, 0.8285], ["O", 0.4866, 0.9109, 0.8967], ["Si", 0.2898, 0.4922, 0.7592], ["O", 0.5878, 0.4437, 0.7354], ["Si", 0.6725, 0.8483, 0.6902], ["O", 0.6458, 0.6667, 0.8173], ["Si", 0.8308, 0.861, 0.9527], ["O", 0.2517, 0.0072, 0.9155], ["O", 0.7397, 0.3244, 0.7436], ["O", 0.3558, 0.7168, 0.6484], ["Si", 0.8126, 0.2793, 0.7702], ["O", 0.4749, 0.9541, 0.9615], ["Si", 0.1248, 0.561, 0.714], ["O", 0.9703, 0.819, 0.709], ["Si", 0.1548, 0.8364, 0.9267], ["O", 0.8357, 0.5833, 0.8264], ["O", 0.8343, 0.7165, 0.9649], ["Si", 0.7303, 0.2429, 0.942], ["O", 0.2982, 0.4659, 0.8589], ["O", 0.9961, 0.7529, 0.9097], ["O", 0.8712, 0.2095, 0.6505], ["Si", 0.0406, 0.1895, 0.7709], ["O", 0.8118, 0.9867, 0.7049], ["O", 0.1626, 0.8572, 0.6508], ["O", 0.0455, 0.4019, 0.6974], ["Ti", 0.4219, 0.7914, 0.9321], ["Si", 0.2249, 0.0351, 0.8429], ["Si", 0.5138, 0.1724, 0.6629], ["O", 0.7818, 0.1501, 0.9639], ["O", 0.1215, 0.3324, 0.9602], ["Si", 0.5268, 0.5348, 0.927], ["O", 0.0053, 0.4929, 0.6474], ["O", 0.8184, 0.0495, 0.8354], ["O", 0.0233, 0.5097, 0.9622], ["O", 0.1783, 0.5429, 0.7474], ["Si", 0.0164, 0.3591, 0.6626], ["N", 0.2217, 0.0896, 0.7046], ["Ti", 0.0987, 0.9536, 0.6795], ["O", 0.3702, 0.1755, 0.6488], ["Si", 0.5849, 0.2918, 0.7303], ["O", 0.4017, 0.5304, 0.7316], ["O", 0.4065, 0.9006, 0.7782], ["O", 0.9469, 0.0197, 0.7572], ["O", 0.5551, 0.2479, 0.6956], ["O", 0.0438, 0.2336, 0.8666], ["Si", 0.8362, 0.7306, 0.9025], ["O", 0.8343, 0.8695, 0.917], ["O", 0.2271, 0.0011, 0.8069], ["O", 0.5607, 0.0264, 0.8429], ["Si", 0.3179, 0.0298, 0.7224], ["O", 0.8812, 0.3212, 0.9229], ["Si", 0.5729, 0.5865, 0.7314], ["O", 0.2396, 0.7504, 0.9193], ["O", 0.2466, 0.6917, 0.6957], ["O", 0.0538, 0.1909, 0.8071], ["O", 0.1387, 0.4471, 0.9077], ["O", 0.5128, 0.5062, 0.9629], ["Ti", 0.41, 0.3754, 0.8695], ["O", 0.8141, 0.6553, 0.6489], ["O", 0.8116, 0.738, 0.8669], ["N", 0.4981, 0.008, 0.6517], ["Si", 0.9917, 0.1163, 0.8396], ["O", 0.3809, 0.7572, 0.8475], ["N", 0.3756, 0.587, 0.7919], ["Si", 0.1303, 0.4061, 0.873], ["O", 0.2033, 0.315, 0.7621], ["O", 0.165, 0.6932, 0.8079], ["Si", 0.5479, 0.0421, 0.7642], ["O", 0.3689, 0.9533, 0.6986], ["O", 0.3594, 0.183, 0.9639], ["Si", 0.0229, 0.7533, 0.7344], ["O", 0.1955, 0.8828, 0.7434], ["N", 0.4252, 0.3609, 0.9099], ["O", 0.339, 0.6646, 0.9644], ["N", 0.6571, 0.6814, 0.6994], ["O", 0.6538, 0.3115, 0.6464], ["N", 0.6764, 0.1453, 0.7913], ["Si", 0.6693, 0.642, 0.6635], ["O", 0.1541, 0.3497, 0.6488], ["O", 0.09, 0.4928, 0.8482], ["O", 0.6791, 0.8448, 0.9651]]}, "structure_after_r2scan": {"lattice_angstrom": [[9.228, 5.328, 0.0], [-9.228, 5.328, 0.0], [0.0, 0.0, 44.711]], "sites_fractional": [["Si", 0.0043, 0.5008, 0.6117], ["Si", 0.1678, 0.8368, 0.6145], ["Si", 0.0046, 0.001, 0.6151], ["Si", 0.1685, 0.3352, 0.6126], ["Si", 0.3374, 0.674, 0.6132], ["Si", 0.3409, 0.1668, 0.6129], ["Si", 0.5015, 0.4978, 0.6111], ["Si", 0.6713, 0.8324, 0.6126], ["Si", 0.5023, 0.9982, 0.6141], ["Si", 0.6688, 0.331, 0.611], ["Si", 0.8357, 0.6642, 0.6118], ["Si", 0.839, 0.1726, 0.6137], ["C", 0.169, 0.6702, 0.5994], ["C", 0.3351, 0.9986, 0.5987], ["C", 0.1714, 0.1678, 0.6005], ["C", 0.3358, 0.5032, 0.5999], ["C", 0.5068, 0.8348, 0.5992], ["C", 0.5027, 0.3341, 0.5976], ["C", 0.6693, 0.667, 0.5983], ["C", 0.8368, 0.0019, 0.6012], ["C", 0.6701, 0.1648, 0.5986], ["C", 0.8363, 0.4995, 0.5987], ["C", 0.0004, 0.8336, 0.5995], ["C", 0.0031, 0.3341, 0.5974], ["Si", 0.1671, 0.6677, 0.557], ["Si", 0.3333, 0.9994, 0.5569], ["Si", 0.1675, 0.1664, 0.5573], ["Si", 0.3333, 0.5006, 0.5569], ["Si", 0.5016, 0.8341, 0.5568], ["Si", 0.4999, 0.3329, 0.5561], ["Si", 0.6671, 0.667, 0.5562], ["Si", 0.8337, 0.0004, 0.5573], ["Si", 0.6672, 0.1657, 0.5567], ["Si", 0.8339, 0.4998, 0.5564], ["Si", 0.0004, 0.8336, 0.557], ["Si", 0.0001, 0.3332, 0.5561], ["C", 0.1667, 0.5, 0.5427], ["C", 0.3333, 0.8333, 0.5427], ["C", 0.1667, 1.0, 0.5427], ["C", 0.3333, 0.3333, 0.5427], ["C", 0.5, 0.6667, 0.5427], ["C", 0.5, 0.1667, 0.5427], ["C", 0.6667, 0.5, 0.5427], ["C", 0.8333, 0.8333, 0.5427], ["C", 0.6667, 1.0, 0.5427], ["C", 0.8333, 0.3333, 0.5427], ["C", 0.0, 0.6667, 0.5427], ["C", 0.0, 0.1667, 0.5427], ["Si", 0.1667, 0.5, 0.5003], ["Si", 0.3333, 0.8333, 0.5003], ["Si", 0.1667, 1.0, 0.5003], ["Si", 0.3333, 0.3333, 0.5003], ["Si", 0.5, 0.6667, 0.5003], ["Si", 0.5, 0.1667, 0.5003], ["Si", 0.6667, 0.5, 0.5003], ["Si", 0.8333, 0.8333, 0.5003], ["Si", 0.6667, 1.0, 0.5003], ["Si", 0.8333, 0.3333, 0.5003], ["Si", 0.0, 0.6667, 0.5003], ["Si", 0.0, 0.1667, 0.5003], ["C", 0.1667, 0.6667, 0.4862], ["C", 0.3333, 0.0, 0.4862], ["C", 0.1667, 0.1667, 0.4862], ["C", 0.3333, 0.5, 0.4862], ["C", 0.5, 0.8333, 0.4862], ["C", 0.5, 0.3333, 0.4862], ["C", 0.6667, 0.6667, 0.4862], ["C", 0.8333, 0.0, 0.4862], ["C", 0.6667, 0.1667, 0.4862], ["C", 0.8333, 0.5, 0.4862], ["C", 0.0, 0.8333, 0.4862], ["C", 0.0, 0.3333, 0.4862], ["Si", 0.1667, 0.6667, 0.444], ["Si", 0.3333, 0.0, 0.444], ["Si", 0.1667, 0.1667, 0.444], ["Si", 0.3333, 0.5, 0.444], ["Si", 0.5, 0.8333, 0.444], ["Si", 0.5, 0.3333, 0.444], ["Si", 0.6667, 0.6667, 0.444], ["Si", 0.8333, 0.0, 0.444], ["Si", 0.6667, 0.1667, 0.444], ["Si", 0.8333, 0.5, 0.444], ["Si", 0.0, 0.8333, 0.444], ["Si", 0.0, 0.3333, 0.444], ["C", 1.0, 0.5, 0.43], ["C", 0.1667, 0.8333, 0.43], ["C", 0.0, 0.0, 0.43], ["C", 0.1667, 0.3333, 0.43], ["C", 0.3333, 0.6667, 0.43], ["C", 0.3333, 0.1667, 0.43], ["C", 0.5, 0.5, 0.43], ["C", 0.6667, 0.8333, 0.43], ["C", 0.5, 1.0, 0.43], ["C", 0.6667, 0.3333, 0.43], ["C", 0.8333, 0.6667, 0.43], ["C", 0.8333, 0.1667, 0.43], ["Si", 1.0, 0.5, 0.3877], ["Si", 0.1667, 0.8333, 0.3877], ["Si", 0.0, 0.0, 0.3877], ["Si", 0.1667, 0.3333, 0.3877], ["Si", 0.3333, 0.6667, 0.3877], ["Si", 0.3333, 0.1667, 0.3877], ["Si", 0.5, 0.5, 0.3877], ["Si", 0.6667, 0.8333, 0.3877], ["Si", 0.5, 1.0, 0.3877], ["Si", 0.6667, 0.3333, 0.3877], ["Si", 0.8333, 0.6667, 0.3877], ["Si", 0.8333, 0.1667, 0.3877], ["C", 0.1667, 0.6667, 0.3736], ["C", 0.3333, 0.0, 0.3736], ["C", 0.1667, 0.1667, 0.3736], ["C", 0.3333, 0.5, 0.3736], ["C", 0.5, 0.8333, 0.3736], ["C", 0.5, 0.3333, 0.3736], ["C", 0.6667, 0.6667, 0.3736], ["C", 0.8333, 0.0, 0.3736], ["C", 0.6667, 0.1667, 0.3736], ["C", 0.8333, 0.5, 0.3736], ["C", 0.0, 0.8333, 0.3736], ["C", 0.0, 0.3333, 0.3736], ["H", 0.1667, 0.6667, 0.3496], ["H", 0.3333, 0.0, 0.3496], ["H", 0.1667, 0.1667, 0.3496], ["H", 0.3333, 0.5, 0.3496], ["H", 0.5, 0.8333, 0.3496], ["H", 0.5, 0.3333, 0.3496], ["H", 0.6667, 0.6667, 0.3496], ["H", 0.8333, 0.0, 0.3496], ["H", 0.6667, 0.1667, 0.3496], ["H", 0.8333, 0.5, 0.3496], ["H", 0.0, 0.8333, 0.3496], ["H", 0.0, 0.3333, 0.3496], ["Si", 0.0022, 0.5014, 0.999], ["Si", 0.1599, 0.832, 0.9995], ["Si", 0.9968, 0.0011, 0.0014], ["Si", 0.1547, 0.3304, 0.9976], ["Si", 0.3313, 0.6628, 0.0008], ["Si", 0.3357, 0.1665, 0.0003], ["Si", 0.4978, 0.4981, 0.9996], ["Si", 0.6625, 0.8319, 0.002], ["Si", 0.4896, 0.9862, 0.9979], ["Si", 0.6684, 0.3333, 0.0006], ["Si", 0.8309, 0.6721, 0.0008], ["Si", 0.819, 0.1601, 0.0005], ["C", 0.1653, 0.6673, 0.0136], ["C", 0.329, 0.9964, 0.0132], ["C", 0.1661, 0.1687, 0.0121], ["C", 0.3269, 0.4929, 0.013], ["C", 0.4967, 0.8293, 0.0149], ["C", 0.501, 0.334, 0.0139], ["C", 0.6616, 0.6644, 0.0148], ["C", 0.8297, 0.0003, 0.015], ["C", 0.6554, 0.1604, 0.0143], ["C", 0.8352, 0.5043, 0.0128], ["C", 0.9981, 0.8351, 0.0151], ["C", 0.9912, 0.3296, 0.0134], ["Si", 0.1662, 0.6669, 0.056], ["Si", 0.333, 0.9991, 0.0558], ["Si", 0.1668, 0.1676, 0.0557], ["Si", 0.3318, 0.498, 0.0557], ["Si", 0.4996, 0.833, 0.0566], ["Si", 0.5005, 0.3335, 0.0562], ["Si", 0.6654, 0.6659, 0.0566], ["Si", 0.8326, 0.0003, 0.0568], ["Si", 0.6637, 0.1647, 0.0562], ["Si", 0.8343, 0.5012, 0.0558], ["Si", 0.9999, 0.8336, 0.0567], ["Si", 0.9984, 0.3327, 0.0559], ["C", 0.1667, 0.5, 0.0703], ["C", 0.3333, 0.8333, 0.0703], ["C", 0.1667, 1.0, 0.0703], ["C", 0.3333, 0.3333, 0.0703], ["C", 0.5, 0.6667, 0.0703], ["C", 0.5, 0.1667, 0.0703], ["C", 0.6667, 0.5, 0.0703], ["C", 0.8333, 0.8333, 0.0703], ["C", 0.6667, 1.0, 0.0703], ["C", 0.8333, 0.3333, 0.0703], ["C", 0.0, 0.6667, 0.0703], ["C", 0.0, 0.1667, 0.0703], ["Si", 0.1667, 0.5, 0.1126], ["Si", 0.3333, 0.8333, 0.1126], ["Si", 0.1667, 1.0, 0.1126], ["Si", 0.3333, 0.3333, 0.1126], ["Si", 0.5, 0.6667, 0.1126], ["Si", 0.5, 0.1667, 0.1126], ["Si", 0.6667, 0.5, 0.1126], ["Si", 0.8333, 0.8333, 0.1126], ["Si", 0.6667, 1.0, 0.1126], ["Si", 0.8333, 0.3333, 0.1126], ["Si", 0.0, 0.6667, 0.1126], ["Si", 0.0, 0.1667, 0.1126], ["C", 0.1667, 0.6667, 0.1267], ["C", 0.3333, 0.0, 0.1267], ["C", 0.1667, 0.1667, 0.1267], ["C", 0.3333, 0.5, 0.1267], ["C", 0.5, 0.8333, 0.1267], ["C", 0.5, 0.3333, 0.1267], ["C", 0.6667, 0.6667, 0.1267], ["C", 0.8333, 0.0, 0.1267], ["C", 0.6667, 0.1667, 0.1267], ["C", 0.8333, 0.5, 0.1267], ["C", 0.0, 0.8333, 0.1267], ["C", 0.0, 0.3333, 0.1267], ["Si", 0.1667, 0.6667, 0.169], ["Si", 0.3333, 0.0, 0.169], ["Si", 0.1667, 0.1667, 0.169], ["Si", 0.3333, 0.5, 0.169], ["Si", 0.5, 0.8333, 0.169], ["Si", 0.5, 0.3333, 0.169], ["Si", 0.6667, 0.6667, 0.169], ["Si", 0.8333, 0.0, 0.169], ["Si", 0.6667, 0.1667, 0.169], ["Si", 0.8333, 0.5, 0.169], ["Si", 0.0, 0.8333, 0.169], ["Si", 0.0, 0.3333, 0.169], ["C", 1.0, 0.5, 0.1829], ["C", 0.1667, 0.8333, 0.1829], ["C", 0.0, 0.0, 0.1829], ["C", 0.1667, 0.3333, 0.1829], ["C", 0.3333, 0.6667, 0.1829], ["C", 0.3333, 0.1667, 0.1829], ["C", 0.5, 0.5, 0.1829], ["C", 0.6667, 0.8333, 0.1829], ["C", 0.5, 1.0, 0.1829], ["C", 0.6667, 0.3333, 0.1829], ["C", 0.8333, 0.6667, 0.1829], ["C", 0.8333, 0.1667, 0.1829], ["Si", 1.0, 0.5, 0.2253], ["Si", 0.1667, 0.8333, 0.2253], ["Si", 0.0, 0.0, 0.2253], ["Si", 0.1667, 0.3333, 0.2253], ["Si", 0.3333, 0.6667, 0.2253], ["Si", 0.3333, 0.1667, 0.2253], ["Si", 0.5, 0.5, 0.2253], ["Si", 0.6667, 0.8333, 0.2253], ["Si", 0.5, 1.0, 0.2253], ["Si", 0.6667, 0.3333, 0.2253], ["Si", 0.8333, 0.6667, 0.2253], ["Si", 0.8333, 0.1667, 0.2253], ["C", 0.1667, 0.6667, 0.2394], ["C", 0.3333, 0.0, 0.2394], ["C", 0.1667, 0.1667, 0.2394], ["C", 0.3333, 0.5, 0.2394], ["C", 0.5, 0.8333, 0.2394], ["C", 0.5, 0.3333, 0.2394], ["C", 0.6667, 0.6667, 0.2394], ["C", 0.8333, 0.0, 0.2394], ["C", 0.6667, 0.1667, 0.2394], ["C", 0.8333, 0.5, 0.2394], ["C", 0.0, 0.8333, 0.2394], ["C", 0.0, 0.3333, 0.2394], ["H", 0.1667, 0.6667, 0.2633], ["H", 0.3333, 0.0, 0.2633], ["H", 0.1667, 0.1667, 0.2633], ["H", 0.3333, 0.5, 0.2633], ["H", 0.5, 0.8333, 0.2633], ["H", 0.5, 0.3333, 0.2633], ["H", 0.6667, 0.6667, 0.2633], ["H", 0.8333, 0.0, 0.2633], ["H", 0.6667, 0.1667, 0.2633], ["H", 0.8333, 0.5, 0.2633], ["H", 0.0, 0.8333, 0.2633], ["H", 0.0, 0.3333, 0.2633], ["O", 0.6902, 0.5722, 0.916], ["O", 0.633, 0.675, 0.7595], ["O", 0.6497, 0.967, 0.7453], ["Ti", 0.4076, 0.1628, 0.9268], ["O", 0.5902, 0.4464, 0.8559], ["O", 0.2788, 0.9038, 0.8598], ["O", 0.694, 0.3372, 0.9644], ["Si", 0.3821, 0.8135, 0.6781], ["N", 0.9176, 0.1952, 0.7544], ["O", 0.3314, 0.17, 0.8551], ["O", 0.5859, 0.1734, 0.9211], ["O", 0.6081, 0.8411, 0.8021], ["Si", 0.7223, 0.5919, 0.8425], ["O", 0.4784, 0.6403, 0.9178], ["O", 0.1399, 0.8299, 0.9634], ["O", 0.683, 0.8, 0.6526], ["O", 0.0082, 0.9989, 0.6515], ["N", 0.4653, 0.1046, 0.747], ["O", 0.5194, 0.5057, 0.6481], ["Ti", 0.2297, 0.8416, 0.7866], ["O", 0.9739, 0.9932, 0.9649], ["Si", 0.6681, 0.9959, 0.8194], ["Si", 0.0426, 0.3931, 0.939], ["O", 0.5306, 0.8383, 0.6945], ["O", 0.0133, 0.5866, 0.7246], ["Ti", 0.9654, 0.5673, 0.8016], ["Si", 0.8236, 0.021, 0.7403], ["O", 0.0563, 0.9826, 0.8488], ["O", 0.98, 0.6982, 0.7723], ["Si", 0.4237, 0.886, 0.8649], ["Si", 0.5653, 0.6783, 0.7924], ["O", 0.9176, 0.3902, 0.7913], ["Ti", 0.271, 0.5727, 0.8286], ["O", 0.4871, 0.8965, 0.8973], ["Si", 0.2901, 0.4586, 0.7602], ["O", 0.5993, 0.426, 0.735], ["Si", 0.6723, 0.8328, 0.6905], ["O", 0.6557, 0.6394, 0.8158], ["Si", 0.8292, 0.8532, 0.9523], ["O", 0.2484, 0.9918, 0.9156], ["O", 0.7407, 0.2974, 0.7444], ["O", 0.3517, 0.7077, 0.6486], ["Si", 0.8137, 0.2521, 0.771], ["O", 0.4712, 0.9461, 0.9618], ["Si", 0.1292, 0.5356, 0.7155], ["O", 0.97, 0.7964, 0.71], ["Si", 0.1524, 0.822, 0.9273], ["O", 0.8437, 0.5576, 0.8289], ["O", 0.8319, 0.7097, 0.965], ["Si", 0.7292, 0.2362, 0.9423], ["O", 0.2938, 0.4371, 0.8592], ["O", 0.993, 0.7365, 0.9106], ["O", 0.8679, 0.2009, 0.6505], ["Si", 0.0394, 0.159, 0.7724], ["O", 0.8148, 0.9652, 0.7058], ["O", 0.1592, 0.8462, 0.651], ["O", 0.0379, 0.3804, 0.698], ["Ti", 0.4219, 0.7806, 0.9332], ["Si", 0.221, 0.006, 0.845], ["Si", 0.5153, 0.1658, 0.6622], ["O", 0.781, 0.1447, 0.9643], ["O", 0.1203, 0.325, 0.9607], ["Si", 0.5235, 0.5217, 0.9274], ["O", 0.005, 0.4854, 0.6482], ["O", 0.8124, 0.0195, 0.8371], ["O", 0.0242, 0.5026, 0.9622], ["O", 0.176, 0.5064, 0.7487], ["Si", 0.0133, 0.3486, 0.6626], ["N", 0.2179, 0.0697, 0.7056], ["Ti", 0.094, 0.9361, 0.68], ["O", 0.3722, 0.172, 0.6491], ["Si", 0.5885, 0.2693, 0.7306], ["O", 0.4005, 0.4946, 0.7325], ["O", 0.4069, 0.8755, 0.7785], ["O", 0.9443, 0.9894, 0.7587], ["O", 0.5529, 0.2232, 0.6963], ["O", 0.0384, 0.2064, 0.8677], ["Si", 0.8332, 0.714, 0.9029], ["O", 0.8324, 0.8553, 0.9165], ["O", 0.2301, 0.9798, 0.8088], ["O", 0.5512, 0.9952, 0.8424], ["Si", 0.3146, 0.0092, 0.7229], ["O", 0.8799, 0.3152, 0.9232], ["Si", 0.5734, 0.563, 0.731], ["O", 0.2379, 0.7363, 0.9202], ["O", 0.2606, 0.6603, 0.6981], ["O", 0.049, 0.1601, 0.8086], ["O", 0.1348, 0.4284, 0.9074], ["O", 0.5089, 0.496, 0.9633], ["Ti", 0.4088, 0.3511, 0.8698], ["O", 0.813, 0.6473, 0.649], ["O", 0.8076, 0.7146, 0.8672], ["N", 0.4976, 0.0014, 0.6524], ["Si", 0.9859, 0.0864, 0.8411], ["O", 0.3779, 0.7262, 0.8496], ["N", 0.3772, 0.5575, 0.7927], ["Si", 0.1264, 0.3799, 0.8731], ["O", 0.2043, 0.2822, 0.7643], ["O", 0.1657, 0.6698, 0.8084], ["Si", 0.5486, 0.0171, 0.7645], ["O", 0.3454, 0.9161, 0.6994], ["O", 0.359, 0.1731, 0.964], ["Si", 0.0242, 0.7341, 0.7358], ["O", 0.1926, 0.8681, 0.7458], ["N", 0.4234, 0.3464, 0.9105], ["O", 0.3401, 0.6564, 0.965], ["N", 0.6517, 0.6633, 0.6992], ["O", 0.6542, 0.3093, 0.647], ["N", 0.6761, 0.1173, 0.792], ["Si", 0.6659, 0.6293, 0.6629], ["O", 0.1526, 0.3428, 0.649], ["O", 0.0884, 0.4646, 0.8473], ["O", 0.6787, 0.8395, 0.9649]]}, "definitions": "The barrier for holes is the channel's valence edge less the insulator's, and that for electrons is the insulator's conduction edge less the channel's. By our own rule, the glass's valence edge passes over one filled level for every 20 anions, which in oxides usually puts it 0.2 to 0.7 eV under the highest, and with nitrogen can put it further. Its conduction edge passes over up to as many empty levels that are spread over fewer than ten atoms.", "run_times": ["r²SCAN and HSE06 on the channel's crystal (8 atoms): 8 s on 16 vCPUs (Intel Xeon).", "melt, quench and vibrations of the glass with PET-MAD, 6 runs (116 atoms): 2,561 to 2,648 s each on 4 vCPUs (AMD EPYC).", "r²SCAN relaxation of the glass in the DFT code, 6 runs (116 atoms): 139 to 370 s each on 16 vCPUs (Intel Xeon).", "levels of the glass in the DFT code, once with HSE06 and twice with dielectric-dependent PBE0, 6 runs (116 atoms): 276 to 743 s each on 16 vCPUs (Intel Xeon).", "melt and quench of the insulator on the channel with PET-MAD, 10 runs (281 atoms): 1,237 to 2,406 s each on 16 vCPUs (AMD EPYC).", "r²SCAN relaxation of the stack in the DFT code, 10 runs (377 atoms): 210 to 534 s each on 16 vCPUs (Intel Xeon)."]}